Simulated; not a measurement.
{"series": "Responses to fields and strains: Fluorite oxides with 4 Al on cation sites, 2 Ti on cation sites and 2 anion vacancies, in a cell of 32 formula units, stress-free", "what_changes": "the host", "about": "These values are gathered from the members' own records, and the series may have further members that aren't given here. A pair of members is compared in the methods that have both. The methods disagree on it if two put it in opposite orders, each by more than any stated margin, and it's otherwise too close to tell if one is within that margin. Signs are counted likewise. A percentage is null where the mean size is within the margin. Agreement between methods doesn't show that they're right.", "quantities": [{"quantity": "the polar phase's mean static permittivity", "methods_and_checks": ["DFT, for one domain at 0 K, from structures that the learned potential PET-MAD proposed. Each functional has its own relaxations. Against measurements, the static permittivity of stress-free cells in r²SCAN+rVV10 had errors of −31 to +145% (8 values) in HfO2 and its alloys and −11 to +27% (6 values) in ZrO2 and its alloys."], "members": [{"member": "Hf0.5Zr0.5O2", "note": "In r²SCAN and HSE06 the polar cell lies 25 to 28% of the way from the pure phase to the monoclinic phase, so its piezoelectric constants can be far from an undistorted one's. Of two searches for the stress-free polar phase, before any neutral vacancy was added, the less distorted cell was kept, which lay 20% of the way to another phase or variant. The other, at 33%, was 5 meV per formula unit lower in r²SCAN+rVV10.", "r²SCAN+rVV10": 23.4, "r²SCAN": 24.1, "PBEsol": 25.4, "LDA": 24.8, "HSE06": 24.3}, {"member": "HfO2", "note": "In r²SCAN+rVV10, r²SCAN, PBEsol and HSE06 the polar cell lies 25 to 32% of the way from the pure phase to the tetragonal phase, so its piezoelectric constants can be far from an undistorted one's.", "r²SCAN+rVV10": 26.8, "r²SCAN": 28.4, "PBEsol": 27.9, "LDA": 27.1, "HSE06": 30.3}, {"member": "ZrO2", "note": "In HSE06 the polar cell lies 26% of the way from the pure phase to the monoclinic phase, so its piezoelectric constants can be far from an undistorted one's.", "r²SCAN+rVV10": 24.8, "r²SCAN": 25.5, "PBEsol": 26.6, "LDA": 25.8, "HSE06": 25.3}], "agreement": {"margin": 0.3, "all methods": {"on_each_member's_sign": {"agree": 3, "disagree": 0}, "on_each_pair's_order": {"agree": 3, "disagree": 0}}, "r²SCAN against r²SCAN+rVV10": {"on_each_member's_sign": {"agree": 3, "disagree": 0}, "on_each_pair's_order": {"agree": 3, "disagree": 0}, "mean_difference": 1.0, "mean_absolute_difference_as_percent_of_the_mean_size": 4.0, "mean_absolute_difference_in_changes_between_members_as_percent_of_their_mean_size": 26.5}, "PBEsol against r²SCAN+rVV10": {"on_each_member's_sign": {"agree": 3, "disagree": 0}, "on_each_pair's_order": {"agree": 3, "disagree": 0}, "mean_difference": 1.63, "mean_absolute_difference_as_percent_of_the_mean_size": 6.5, "mean_absolute_difference_in_changes_between_members_as_percent_of_their_mean_size": 26.5}, "LDA against r²SCAN+rVV10": {"on_each_member's_sign": {"agree": 3, "disagree": 0}, "on_each_pair's_order": {"agree": 3, "disagree": 0}, "mean_difference": 0.9, "mean_absolute_difference_as_percent_of_the_mean_size": 3.6, "mean_absolute_difference_in_changes_between_members_as_percent_of_their_mean_size": 32.4}, "HSE06 against r²SCAN+rVV10": {"on_each_member's_sign": {"agree": 3, "disagree": 0}, "on_each_pair's_order": {"agree": 3, "disagree": 0}, "mean_difference": 1.63, "mean_absolute_difference_as_percent_of_the_mean_size": 6.5, "mean_absolute_difference_in_changes_between_members_as_percent_of_their_mean_size": 88.2}}}, {"quantity": "the polar phase's e33, in C/m²", "methods_and_checks": ["DFT, for one domain at 0 K, from structures that the learned potential PET-MAD proposed. Each functional has its own relaxations. Signs are for an axis along the polarisation, as counted from the fluorite structure. This quantity wasn't checked against measurements in HfO2 or ZrO2."], "members": [{"member": "Hf0.5Zr0.5O2", "note": "In r²SCAN and HSE06 the polar cell lies 25 to 28% of the way from the pure phase to the monoclinic phase, so its piezoelectric constants can be far from an undistorted one's. Of two searches for the stress-free polar phase, before any neutral vacancy was added, the less distorted cell was kept, which lay 20% of the way to another phase or variant. The other, at 33%, was 5 meV per formula unit lower in r²SCAN+rVV10.", "r²SCAN": -2.13, "PBEsol": -2.08, "LDA": -2.0, "HSE06": -2.57}, {"member": "HfO2", "note": "In r²SCAN+rVV10, r²SCAN, PBEsol and HSE06 the polar cell lies 25 to 32% of the way from the pure phase to the tetragonal phase, so its piezoelectric constants can be far from an undistorted one's.", "r²SCAN": -2.09, "PBEsol": -2.31, "LDA": -2.84, "HSE06": -2.16}, {"member": "ZrO2", "note": "In HSE06 the polar cell lies 26% of the way from the pure phase to the monoclinic phase, so its piezoelectric constants can be far from an undistorted one's.", "r²SCAN": -1.81, "PBEsol": -1.89, "LDA": -2.08, "HSE06": -2.0}]}, {"quantity": "the polar phase's d33 with its plane clamped, in pm/V", "methods_and_checks": ["DFT, for one domain at 0 K, from structures that the learned potential PET-MAD proposed. Each functional has its own relaxations. Signs are for an axis along the polarisation, as counted from the fluorite structure. This quantity wasn't checked against measurements in HfO2 or ZrO2."], "members": [{"member": "Hf0.5Zr0.5O2", "note": "In r²SCAN and HSE06 the polar cell lies 25 to 28% of the way from the pure phase to the monoclinic phase, so its piezoelectric constants can be far from an undistorted one's. Of two searches for the stress-free polar phase, before any neutral vacancy was added, the less distorted cell was kept, which lay 20% of the way to another phase or variant. The other, at 33%, was 5 meV per formula unit lower in r²SCAN+rVV10. The polar phase's softest strain has a modulus of 34 GPa in r²SCAN+rVV10, 25 GPa in r²SCAN, 34 GPa in PBEsol, 50 GPa in LDA and 19 GPa in HSE06, so the constants d that involve it are uncertain.", "r²SCAN": -8.11, "PBEsol": -7.08, "LDA": -6.24, "HSE06": -11.13}, {"member": "HfO2", "note": "In r²SCAN+rVV10, r²SCAN, PBEsol and HSE06 the polar cell lies 25 to 32% of the way from the pure phase to the tetragonal phase, so its piezoelectric constants can be far from an undistorted one's. The polar phase's softest strain has a modulus of 35 GPa in r²SCAN+rVV10, 24 GPa in r²SCAN, 32 GPa in PBEsol, 44 GPa in LDA and 15 GPa in HSE06, so the constants d that involve it are uncertain.", "r²SCAN": -5.84, "PBEsol": -6.96, "LDA": -8.65, "HSE06": -5.6}, {"member": "ZrO2", "note": "In HSE06 the polar cell lies 26% of the way from the pure phase to the monoclinic phase, so its piezoelectric constants can be far from an undistorted one's. The polar phase's softest strain has a modulus of 44 GPa in r²SCAN+rVV10, 35 GPa in r²SCAN, 40 GPa in PBEsol, 52 GPa in LDA and 1 GPa in HSE06, so the constants d that involve it are uncertain.", "r²SCAN": -6.06, "PBEsol": -6.39, "LDA": -6.43, "HSE06": -9.07}]}, {"quantity": "the tetragonal phase's mean static permittivity", "methods_and_checks": ["DFT, for one domain at 0 K, from structures that the learned potential PET-MAD proposed. Each functional has its own relaxations. Against measurements, the static permittivity of stress-free cells in r²SCAN+rVV10 had errors of −31 to +145% (8 values) in HfO2 and its alloys and −11 to +27% (6 values) in ZrO2 and its alloys."], "members": [{"member": "Hf0.5Zr0.5O2", "note": "In every method the tetragonal cell has distorted with the cell's own period, and only 62 to 77% of the Hf and Zr that could have eight bonds keep them. That can halve its permittivity.", "r²SCAN+rVV10": 32.5, "r²SCAN": 30.2, "PBEsol": 43.8, "LDA": 34.3, "HSE06": 28.8}, {"member": "HfO2", "note": "In every method the tetragonal cell has distorted with the cell's own period, and only 31 to 41% of the Hf and Zr that could have eight bonds keep them. That can halve its permittivity.", "r²SCAN+rVV10": 25.9, "r²SCAN": 27.1, "PBEsol": 28.2, "LDA": 25.8, "HSE06": 26.6}, {"member": "ZrO2", "note": "In r²SCAN+rVV10, r²SCAN, PBEsol and HSE06 the tetragonal cell has distorted with the cell's own period, and only 62 to 77% of the Hf and Zr that could have eight bonds keep them. That can halve its permittivity.", "r²SCAN+rVV10": 32.3, "r²SCAN": 30.1, "PBEsol": 41.2, "LDA": 33.4, "HSE06": 28.5}], "agreement": {"margin": 0.3, "all methods": {"on_each_member's_sign": {"agree": 3, "disagree": 0}, "on_each_pair's_order": {"agree": 2, "disagree": 0, "too_close_to_tell": 1}}, "r²SCAN against r²SCAN+rVV10": {"on_each_member's_sign": {"agree": 3, "disagree": 0}, "on_each_pair's_order": {"agree": 2, "disagree": 0, "too_close_to_tell": 1}, "mean_difference": -1.1, "mean_absolute_difference_as_percent_of_the_mean_size": 6.3, "mean_absolute_difference_in_changes_between_members_as_percent_of_their_mean_size": 53.0}, "PBEsol against r²SCAN+rVV10": {"on_each_member's_sign": {"agree": 3, "disagree": 0}, "on_each_pair's_order": {"agree": 2, "disagree": 0, "too_close_to_tell": 1}, "mean_difference": 7.5, "mean_absolute_difference_as_percent_of_the_mean_size": 24.8, "mean_absolute_difference_in_changes_between_members_as_percent_of_their_mean_size": 136.4}, "LDA against r²SCAN+rVV10": {"on_each_member's_sign": {"agree": 3, "disagree": 0}, "on_each_pair's_order": {"agree": 2, "disagree": 0, "too_close_to_tell": 1}, "mean_difference": 0.933, "mean_absolute_difference_as_percent_of_the_mean_size": 3.3, "mean_absolute_difference_in_changes_between_members_as_percent_of_their_mean_size": 28.8}, "HSE06 against r²SCAN+rVV10": {"on_each_member's_sign": {"agree": 3, "disagree": 0}, "on_each_pair's_order": {"agree": 2, "disagree": 0, "too_close_to_tell": 1}, "mean_difference": -2.27, "mean_absolute_difference_as_percent_of_the_mean_size": 9.0, "mean_absolute_difference_in_changes_between_members_as_percent_of_their_mean_size": 68.2}}}, {"quantity": "the monoclinic phase's mean static permittivity", "methods_and_checks": ["DFT, for one domain at 0 K, from structures that the learned potential PET-MAD proposed. Each functional has its own relaxations. Against measurements, the static permittivity of stress-free cells in r²SCAN+rVV10 had errors of −31 to +145% (8 values) in HfO2 and its alloys and −11 to +27% (6 values) in ZrO2 and its alloys."], "members": [{"member": "Hf0.5Zr0.5O2", "r²SCAN+rVV10": 18.6, "r²SCAN": 19.0, "PBEsol": 19.2, "LDA": 18.3, "HSE06": 18.4}, {"member": "HfO2", "r²SCAN+rVV10": 17.5, "r²SCAN": 18.0, "PBEsol": 18.3, "LDA": 17.4, "HSE06": 17.6}, {"member": "ZrO2", "r²SCAN+rVV10": 20.2, "r²SCAN": 20.5, "PBEsol": 20.2, "LDA": 19.2, "HSE06": 19.9}], "agreement": {"margin": 0.2, "all methods": {"on_each_member's_sign": {"agree": 3, "disagree": 0}, "on_each_pair's_order": {"agree": 3, "disagree": 0}}, "r²SCAN against r²SCAN+rVV10": {"on_each_member's_sign": {"agree": 3, "disagree": 0}, "on_each_pair's_order": {"agree": 3, "disagree": 0}, "mean_difference": 0.4, "mean_absolute_difference_as_percent_of_the_mean_size": 2.1, "mean_absolute_difference_in_changes_between_members_as_percent_of_their_mean_size": 7.4}, "PBEsol against r²SCAN+rVV10": {"on_each_member's_sign": {"agree": 3, "disagree": 0}, "on_each_pair's_order": {"agree": 3, "disagree": 0}, "mean_difference": 0.467, "mean_absolute_difference_as_percent_of_the_mean_size": 2.5, "mean_absolute_difference_in_changes_between_members_as_percent_of_their_mean_size": 29.6}, "LDA against r²SCAN+rVV10": {"on_each_member's_sign": {"agree": 3, "disagree": 0}, "on_each_pair's_order": {"agree": 3, "disagree": 0}, "mean_difference": -0.467, "mean_absolute_difference_as_percent_of_the_mean_size": 2.5, "mean_absolute_difference_in_changes_between_members_as_percent_of_their_mean_size": 33.3}, "HSE06 against r²SCAN+rVV10": {"on_each_member's_sign": {"agree": 3, "disagree": 0}, "on_each_pair's_order": {"agree": 3, "disagree": 0}, "mean_difference": -0.133, "mean_absolute_difference_as_percent_of_the_mean_size": 1.1, "mean_absolute_difference_in_changes_between_members_as_percent_of_their_mean_size": 14.8}}}]}